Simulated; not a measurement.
{"formula": "CdZnSe2", "space_group": "R3m", "property": "point defect", "of": {"defect": "F on Se's site", "site": ["Se", "3a", 0, 0, 0.6161]}, "method": {"name": "r²SCAN+rVV10 supercell at one k-point, searched from several starting structures in PBEsol, corrected for its size, and set against HSE06's band edges", "program": "VASP 6.6.1, with our DFT code for the band edges and the permittivity, and pydefect 0.10.1 for the correction"}, "notes": ["Charges from +1 to −1 were calculated, in a supercell of 48 atoms whose images lie 11.0 Å apart. There, at one mean-value k-point, away from Γ, VASP relaxed 13 defect structures with PBEsol, and then, with r²SCAN+rVV10, the best at each charge that the defect held. A relaxation stops, often at its first step in the second functional, once it is predicted to gain under 4 meV more in the first or 8 meV in the second, and that gain is counted. One that runs out of steps may have up to 50 meV left. The size correction (after Kumagai and Oba) uses a static permittivity of 9.6 to 10.0 by axis. Of two sites it is on the one that is lowest at a charge of +1, by 0.28 eV in PBEsol. Its other charges were started only there, and on another site its levels may differ.", "Only the nearest neighbours are listed, so longer bonds may be left out.", "The remaining notes are on the crystal's structure and ground state.", "The gap in r²SCAN+rVV10 is typically 20 to 30% too narrow, by our tests."], "values": {"host_band_gap_eV": 1.73, "stable_charges": [1, -1], "transition_levels": [{"charges": "+1/-1", "above_valence_band_eV": 1.39, "below_conduction_band_eV": 0.34}], "formation_energy_with_fermi_level_at_valence_band_top_eV": {"+1": -0.39, "0": 1.25, "-1": 2.39}, "formation_energy_with_fermi_level_in_mid_gap_eV": 0.47, "growth_for_these_energies": {"favours_the_defect": "most", "chemical_potentials_from_elements_at_0_K_eV": {"F": -3.83, "Se": -1.45}, "in_equilibrium_with": ["the phases into which the crystal would decompose, in its place", "elemental Cd", "solid CdSe from the Materials Project", "solid ZnSe from the Materials Project", "solid ZnF₂ from the Materials Project"]}, "capture_of_a_carrier": {"charge_before": -1, "captures": "hole", "zero_phonon_line_eV": 1.14, "relaxation_energy_eV": 0.47, "mean_phonon_energy_meV": 20, "huang_rhys_factor": 23.7, "classical_barrier_to_nonradiative_capture_eV": 0.23, "emission_peak_if_radiative_eV": 0.66, "emission_width_at_300_K_eV": 0.38}}, "structure": {"cell": {"a": 4.135, "c": 20.51}, "sites": [["Cd", "3a", 0, 0, 0], ["Zn", "3a", 0, 0, 0.4974], ["Se", "3a", 0, 0, 0.1282], ["Se", "3a", 0, 0, 0.6161]], "relaxed_in": "r²SCAN+rVV10", "starting_structure": "a calculated one from the Materials Project"}, "ground_state": {"method": "r²SCAN+rVV10", "program": "our DFT code", "energy_above_hull_meV_per_atom": 27, "magnetic_order": "none"}, "notes_on_the_results": {"notes": ["Aligned by the mean electrostatic potential, HSE06's valence-band top lies 0.29 eV below r²SCAN+rVV10's, and its conduction-band bottom 0.26 eV above r²SCAN+rVV10's, whose gap is 1.18 eV with the supercell's settings. Unless it is said below, a deep level stays put while those edges move, so its depth changes by that edge's shift.", "The level (+1/−1) takes more than one electron at once (negative U), and there the charge 0 lies 0.25 eV higher.", "At a charge of +1, it has 3 Cd at 2.31 Å, where Se had 1 Zn at 2.43 Å and 3 Cd at 2.60 Å (of which 1 Zn is now 3.72 Å away), and lies 0.7 Å off the site. At a charge of −1, it has 1 Zn at 1.92 Å and 3 Cd at 2.52 to 2.63 Å, where Se had 1 Zn at 2.43 Å and 3 Cd at 2.60 Å, and lies 0.9 Å off the site, and 3 Cd atoms have moved 0.7 Å towards the defect's site.", "These energies put the crystal 27 meV per atom above its competing phases of other formulas, which is within the functional's error, so it is taken as level with them, which narrows the chemical potentials' range or fixes them.", "At a charge of −1 the defect can capture a hole from the valence-band top, which frees 1.14 eV. The atoms then move, by 6.6 amu^½ Å in mass-weighted distance, and give 0.47 eV to phonons, so the emission peaks at 0.66 eV. Of that relaxation, 0.08 eV is the correction for the cell's size, mostly for the ions' polarisation beyond it. The motion and its forces are only those within the cell. By the forces that set off that motion, the phonons' mean energy is 20 meV, and so the Huang–Rhys factor is 24. That makes the band 0.23 eV wide at half its height in the cold, and 0.38 eV at 300 K. The two states' parabolas cross 0.23 eV up, which is the classical barrier to capture without light. Any error in HSE06's gap passes into these energies. This capture is at the level (0/−1), 1.14 eV above the valence-band top and 0.59 eV below the conduction-band bottom. That isn't among the levels above, since the state at a charge of 0 misses being stable by 0.25 eV where it comes nearest. In that state, with one unpaired electron and 66% of the atoms' spin on three Cd, three Se and one F, it has 1 Zn at 2.04 Å and 3 Cd at 2.47 to 2.50 Å, where Se had 1 Zn at 2.43 Å and 3 Cd at 2.60 Å, and lies 0.5 Å off the site. Stiff modes rule the phonons' mean energy, so the Huang–Rhys factor is a lower bound. In our tests in GaN, this method's emission peaks were 0.15 to 0.9 eV too low.", "F₂ is taken as no richer than at 1000 K and 1 bar, and all else is at 0 K. With the Fermi level less than 0.39 eV above the valence-band top its energy is below zero, so it would form until it had pushed the Fermi level back.", "The remaining notes are on the crystal's structure and ground state.", "Another structure of this formula, one built by analogy in space group I-42d, lies 23 meV per atom below the crystal."], "on_the_method": {"known_error": "Twenty donors' levels were 0.15 eV from measured ones on average, but the seven deeper than 0.1 eV were 0.4 off and the worst 1.4; formation energies were 0.5 eV off for Schottky and Frenkel pairs, nearly all in halides, and a like calculation of neutral oxygen vacancies was 0.8 eV off."}}, "run_times": {"this_property": ["Our DFT code, r²SCAN single point, 2 runs (4 atoms): 5 s (108 k-points) and 7 s (392 k-points) on 4 vCPUs (AMD EPYC).", "Our DFT code, r²SCAN single point with band energies, 2 runs (4 atoms, 108 k-points): 4 s (bands at 3 k-points) and 7 s (bands at 68 k-points) on 4 vCPUs (AMD EPYC).", "Our DFT code, HSE06 single point (4 atoms, 196 k-points): 29 s on 16 vCPUs (Intel Xeon).", "Our DFT code, r²SCAN single point with band energies (4 atoms, 196 k-points, bands at 4 k-points): 8 s on 4 vCPUs (Intel Xeon).", "Our DFT code, r²SCAN DFPT Γ-point phonons, permittivity and Born charges with their ground state (4 atoms, 256 k-points, 864-point k-mesh for the density and further k-points of its own for the field's response): 17 s on 16 vCPUs (AMD EPYC).", "pydefect, finite-size charge corrections, 12 runs: 2 to 3 s each on 4 vCPUs (AMD EPYC), summing to 25 s.", "Its runs, timed or not, include those on the perfect crystal, and any on an element, but not those behind its hull of competing phases."]}}